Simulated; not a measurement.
{"formula": "MoO2Cl2·H2O", "space_group": "Pmn2_1", "property": "lattice thermal conductivity", "of": {"temperature_K": 600}, "method": {"name": "the phonons' Boltzmann equation with three-phonon, four-phonon and isotope scattering, and wave-like tunnelling between branches, on forces from r²SCAN+rVV10", "program": "The DFT code, phono3py 4.13 and FourPhonon 1.3, with our own scripts for the force constants", "known_error": "In our tests near 300 K, some in PBEsol, crystals that were too anharmonic for this method or had imaginary modes came out at 0.3 to 4 times the measured value."}, "notes": ["The crystal is taken as perfectly ordered, and any mixing of its elements on one kind of site, as in a solid solution, would usually lower the conductivity, and greatly if their masses differ widely.", "An element's sites are numbered in the order in which the structure lists them.", "Wavevectors q are in the reciprocal axes of the conventional cell.", "The remaining notes are on the crystal's structure and ground state.", "The gap in r²SCAN+rVV10 is typically 20 to 30% too narrow, by our tests."], "caution": "Some of these results are doubtful; see the notes after them.", "structure": {"cell": {"a": 9.088, "b": 3.864, "c": 6.831}, "sites": [["Mo", "2a", 0, 0.1929, 0], ["O", "2a", 0, 0.2403, 0.2435], ["O", "2a", 0, 0.2476, 0.6676], ["O", "2a", 0, 0.7458, 0.9695], ["H", "4b", 0.0858, 0.3271, 0.5963], ["Cl", "4b", 0.2504, 0.2696, 0.9376]], "relaxed_in": "r²SCAN+rVV10", "starting_structure": "a calculated one from the Materials Project"}, "values": {"conductivity_W_per_m_K": null}, "ground_state": {"method": "r²SCAN+rVV10", "program": "dft", "energy_above_hull_meV_per_atom": 0, "magnetic_order": "none"}, "notes_on_the_results": {"notes": ["The conductivity isn't settled, since at 600 K the calculated widths of its phonons are on average 95.2% of their frequencies, counting none as over 100%, and we trust this perturbation theory only up to 8%. Without four-phonon scattering, whose calculated rates are unsure once they are so high, the mean width would be 27.5%. The fitted force constants give no imaginary phonon.", "Much of the heat would pass by tunnelling between modes, which this method overestimates in a crystal of weakly bound layers, chains or molecules. The solution itself came to 0.72 W/(m K), as a mean over directions. That and the figures below may be far off, and count as no values. In our tests, crystals that were too anharmonic mostly came out at 0.4 to 0.9 times their measured conductivities, but CuI at 4 times. The force constants were fitted to the forces in 86 randomly displaced supercells, with Born charges found by perturbation theory with r²SCAN.", "By direction, the solution came to 0.85 W/(m K) along a, 0.45 along b and 0.87 along c. The lowest isn't settled, since much of it is tunnelling between modes, which this method overestimates across weakly bound layers or chains. The middle principal value, 0.85, may be too high, since 99% of it is tunnelling between modes, which this method overestimates across weakly bound chains or molecules.", "The heat capacity is 2.30 MJ/(m³ K). In displacements as large as classical thermal motion's, the cubic forces are 26% of the harmonic ones. The strongest bonds set that figure, which says little of a loosely held atom. Over all the modes, most of which carry little heat, the phonons' widths are on average 95.2% of their frequencies, and would be 27.5% without four-phonon scattering. Four-phonon collisions make 91% of the scattering of those that carry the heat.", "Half of the heat is carried by phonons below 87 cm⁻¹, and nine tenths below 890, in a spectrum that reaches 3733 and whose widest gap runs from 1614 to 3638. Half is carried by free paths of over 0.28 nm, in modes that hold 0.67% of the heat capacity. Half is carried by phonons that are faster than 4.8 km/s, and half by those that live longer than 0.06 ps. These medians follow whichever modes still carry the heat, so more scattering can raise them.", "By frequency, in steps of 100 cm⁻¹ from zero, the shares of the heat are 52, 3, 0, 0, 0, 0, 0, 9, 29 and 6%, with 1% above 1000. By branch, counted from the lowest at each wavevector, the first 6 carry 8, 11, 25, 2, 1 and 0%, and the other 42 together 52%.", "These are the 8 modes with the largest shares of the heat on this mesh of 455 wavevectors, each with its number of equivalent wavevectors, its frequency, speed and lifetime, and their joint share: branch 3 at q = (0, 1/13, 0), ×2, 35 cm⁻¹, 5.6 km/s, 0.45 ps, 5.6%; branch 3 at q = (0, 0, 1/7), ×2, 26 cm⁻¹, 3.5 km/s, 1.1 ps, 5.5%; branch 3 at q = (0, 1/13, 1/7), ×4, 39 cm⁻¹, 4.8 km/s, 0.30 ps, 4.9%; branch 40 at q = (2/5, 2/13, 1/7), ×8, 857 cm⁻¹, 8.7 km/s, 0.05 ps, 2.7%; branch 39 at q = (1/5, 2/13, 0), ×4, 835 cm⁻¹, 7.6 km/s, 0.10 ps, 2.3%; branch 40 at q = (2/5, 1/13, 1/7), ×8, 801 cm⁻¹, 8.3 km/s, 0.04 ps, 2.2%; branch 3 at q = (1/5, 1/13, 0), ×4, 41 cm⁻¹, 4.9 km/s, 0.12 ps, 2.1%; branch 39 at q = (2/5, 2/13, 0), ×4, 843 cm⁻¹, 8.1 km/s, 0.08 ps, 1.9%. The modes nearest Γ also stand for the longer waves that the mesh misses, so their shares, and those of the lowest frequencies, depend on the mesh. The four-phonon rates are sampled at random, so the lifetime and share of a mode that is scattered mostly that way can be far off.", "It would be 89% higher without four-phonon scattering, the same with one isotope of each element, and the same by relaxation times. Tunnelling between modes gives 95% of it, or 0.69 W/(m K), which is left out of the shares of the heat above. In grains of 100 nm, whose walls scatter every phonon, it is 0.72 W/(m K), or 100% as much. That includes 0.69 W/(m K) of tunnelling, which was calculated again with the walls' scattering added to the modes' widths. Of the heat in those grains, tunnelling aside, half is carried below 89 cm⁻¹ and nine tenths below 890, and the lowest three branches carry 44%. Tunnelling isn't calculated again for the mean values without four-phonon scattering and with one isotope of each element, but is held at 0.69 W/(m K).", "By the fitted force constants, the lowest optical mode at Γ is 59 cm⁻¹, moving the atoms mostly along b, with 52% of its kinetic energy on Mo, 26% on Cl and 21% on O; and the lowest mode of the waves that double the cell, at q = (1/2, 1/2, 1/2), is 10 cm⁻¹, with 76% of its kinetic energy on O (29% on O2 and 25% on O3) and 11% on Mo. Under 40 cm⁻¹ the fit can be off by tens of cm⁻¹, and can hide a weak instability. A mode can be low because its atoms are heavy, so these shares needn't show which atom is held most loosely.", "At 600 K its phonons are strongly damped. Heat then also shifts their frequencies, which is left out, and can change the value by a third or more. The widths and the four-phonon share may be too high, and the conductivity too low, since the crystal has stiff bonds, with phonons up to 3733 cm⁻¹, and where such bonds swing, as in a molecular ion, this method can overstate four-phonon scattering. Hydrogen's zero-point motion is large, and its effect on the force constants is left out. In our test, r²SCAN gave LiH 1.5 times its measured conductivity, and NaH 3 times a pressed pellet's.", "In its harmonic spectrum, by frozen waves, a mode at Γ or on the zone's boundary is too soft, beside the calculation's noise, to be sure of its frequency or that it's real."]}, "run_times": {"this_property": ["Drawing of randomly displaced supercells: 2 s on 4 vCPUs (AMD EPYC).", "r²SCAN+rVV10 single point, 90 runs: from 6 s (64 atoms, 4 k-points) to 15 s (80 atoms, 8 k-points) on 16 vCPUs, summing to 14 min.", "r²SCAN DFPT permittivity and Born charges with their ground state (16 atoms, 60 k-points, further k-points of its own for the field's response): 16 s on 16 vCPUs (AMD EPYC).", "phono3py and FourPhonon, phonon Boltzmann transport with three-phonon scattering and randomly sampled four-phonon processes, after a fit of force constants to given forces (16 atoms, 455 three-phonon q-points): 3.8 min on 16 vCPUs (AMD EPYC).", "Together these used 4.8 vCPU-hours."]}}